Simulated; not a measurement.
{"formula": "MgHfAu6", "space_group": "C2/m", "property": "optical response and colour of a metal", "method": {"name": "r²SCAN", "program": "dft", "known_error": "In our tests on 21 metals, its reflectance near 633 nm missed the measured one by 4 percentage points in the median, but by 19 to 28 in copper, TiN and AuAl₂, and in an earlier test by 38 in VN."}, "notes": ["The spectrum is that of independent particles, without local fields or spin–orbit coupling. The free electrons' damping isn't calculated, but taken as 0.1 eV. The transitions between bands are smeared by 0.1 eV, and their lifetimes, which would smooth peaks and dips, are left out.", "A reflectance is a flat surface's at normal incidence, and the colour is that of its mirror reflection in daylight. They and ε are means over polarisations. The film is free-standing and has that mean ε, and the sunlight is AM1.5G. The sphere is far smaller than the wavelength, and a value for a range is a mean over photon energy.", "r²SCAN puts the filled d bands of Au too high, so any transitions from them begin too low, in a true metal by some tenths of an eV.", "The lowest plasmon is taken as the first energy at which ε₁ rises through zero with an ε₂ under 2, or under 5 if that zero is sharp."], "values": {"unscreened_plasma_energy_of_free_electrons_eV": 4.53, "least_unscreened_plasma_energy_over_polarisations_eV": 3.76, "polarisation_of_plasmon_and_onset": "in the direction in which the crystal conducts best", "lowest_plasmon_eV": null, "interband_onset_eV": null, "reflectance_percent": {"450 nm": 55, "550 nm": 58, "633 nm": 63, "650 nm": 64}, "permittivity_at_633_nm": {"ε1": -7.4, "ε2": 21}, "interband_ε2": {"0.5 eV": 51, "0.75 eV": 47, "1 eV": 44, "1.25 eV": 39, "1.5 eV": 35, "2 eV": 20, "3 eV": 13, "5 eV": 7.3}, "plasmonic_quality_−ε1/ε2_at_633_nm": 0.34, "colour_CIELAB": {"L*": 82, "a*": 0, "b*": 4, "C*": 4}, "sunlight_absorbed_by_an_opaque_piece_percent": 37, "daylight_through_a_10_nm_film_percent": 22, "width_of_hyperbolic_range_eV": 0.0, "absorption_of_a_small_sphere_in_water_um2_per_um3": {"400 to 700 nm": 16, "700 to 1350 nm": 3.9}, "mean_interband_ε2_from_800_to_2500_nm": 43}, "structure": {"cell": {"a": 9.188, "b": 4.159, "c": 8.293, "beta": 116.9}, "sites": [["Mg", "2a", 0, 0, 0], ["Hf", "2c", 0, 0, 0.5], ["Au", "4i", 0.2493, 0, 0.8742], ["Au", "4i", 0.2505, 0, 0.3762], ["Au", "4i", 0.4983, 0, 0.2492]], "relaxed_in": "r²SCAN", "starting_structure": "a calculated one from the Alexandria database"}, "ground_state": {"method": "r²SCAN", "program": "dft", "energy_above_hull_meV_per_atom": 26, "magnetic_order": "none"}, "notes_on_the_results": {"notes": ["The free electrons' plasma energy is 4.53 eV (5.2 along b, 4.5 at 13° from a and 3.8 at 40° from c). The plasmon is given for light polarised in the direction in which the crystal conducts best. That polarisation's ε₁ first rises through zero at 8.55 eV, but with an ε₂ of 3.1 that is too damped to count as a plasmon. With such a loss a zero counts only if its width is under a fifth of its energy, and this one's width is 4.04 eV. That polarisation has no plasmon up to 23 eV.", "Up to 8 eV, the mean ε₂ of the transitions between bands has a local peak of 50 at 0.6 eV. For light polarised in the direction in which the crystal conducts best, the ε₂ of the transitions between bands is already over 1 at 0.3 eV, the lowest energy that is looked at, so no onset is given.", "At 633 nm, depending on the polarisation, the reflectance runs from 56 to 66%, a contrast of 10 points.", "The absorption of a small sphere of it in water has no strong, clear peak between 0.5 and 5 eV, but rises to 70 μm² per μm³ by 5 eV. The sphere's plasmon needs ε₁ near −3.5 and a small ε₂.", "From 0.43 eV to 1.65 eV, ε₁ is negative for one polarisation and positive for another, and that is the widest of several such stretches. But to count as hyperbolic it has to be larger in size than ε₂ in both, and no such range is 0.05 eV wide. Within that stretch it comes nearest at 1.24 eV, where ε is −8.2 + 40i at 11° from c and 6.9 + 36i at 38° from a."]}, "run_times": {"this_property": ["r²SCAN single point with independent-particle optics (8 atoms, 450 k-points, 124 bands, k·p interpolation between the k-points): 1.9 min on 4 vCPUs (AMD EPYC)."]}}